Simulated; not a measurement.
{"formula": "YMnCo4", "space_group": "F-43m", "property": "plasma frequency and Fermi velocity", "method": {"name": "r²SCAN", "program": "The DFT code and BoltzTraP2 26.3.1", "known_error": "In our tests on 28 metals, its plasma frequencies missed the measured ones by 13% in the median and were mostly too high, most of all in the magnets Fe and FeSn, at 1.7 and 2.6 times the measured."}, "notes": ["BoltzTraP2 interpolated the bands from 104 irreducible k-points. The sums over the Fermi surface are at 300 K, without spin–orbit coupling. The plasma frequency is Drude's, unscreened. All electrons are taken to have one mean free path λ, which isn't calculated. Correlations that make electrons heavier are left out.", "These are the figures of the magnetic order that is given, and can change much with that order.", "The remaining notes are on the crystal's structure and ground state.", "r²SCAN puts the magnetic metals Cr, Fe and Co too low in energy beside many of their compounds, so one that has been made can seem unstable, most of all where that element is among its competing phases.", "r²SCAN can give a metal moments that are too large, or that the real one lacks, and can choose the wrong order."], "structure": {"cell": {"a": 6.945}, "sites": [["Y", "4a", 0, 0, 0], ["Mn", "4c", 0.25, 0.25, 0.25], ["Co", "16e", 0.6242, 0.6242, 0.6242]], "relaxed_in": "r²SCAN", "starting_structure": "a calculated one from the Alexandria database"}, "values": {"plasma_frequency_eV": 4.14, "rms_fermi_velocity_1e5_m_per_s": 2.82, "resistivity_times_mean_free_path_1e-16_ohm_m2": 10.0, "spin_polarisation_of_current_percent": 24}, "ground_state": {"method": "r²SCAN", "program": "dft", "energy_above_hull_meV_per_atom": 32, "magnetic_order": "ferromagnetic"}, "notes_on_the_results": {"notes": ["The mean plasma frequency is 3.25 eV for the majority spin and 2.56 eV for the minority spin, which add in squares. In these sums the two spins have 0.12 and 1.03 states per eV and atom, with root-mean-square velocities of 6.77 and 1.85 × 10⁵ m/s. With one relaxation time, the current's spin polarisation is 24%, in favour of the majority spin.", "The remaining notes are on the crystal's structure and ground state.", "The search of magnetic orders also led to another form, with space group I-4m2 and 13.95 Å³ per atom, which is 4 meV per atom lower."]}, "run_times": {"this_property": ["r²SCAN single point with band energies, 2 runs (6 atoms, 1,024 k-points, spin-polarised): 19 s (bands at 45 k-points) and 27 s (bands at 104 k-points) on 4 vCPUs (AMD EPYC).", "r²SCAN single point with band energies (6 atoms, 1,024 k-points, bands at 320 k-points, spin-polarised): 22 s on 16 vCPUs (AMD EPYC).", "BoltzTraP2, band interpolation and Boltzmann transport, 2 runs (6 atoms, 11 bands): 15 s (45 irreducible k-points) and 16 s (104 irreducible k-points) on 4 vCPUs (AMD EPYC).", "Together these used 11 vCPU-minutes."]}}